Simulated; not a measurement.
{"material": "amorphous Ge₂₀Te₅₂S₂₈", "nominal_atomic_percent": {"Ge": 20.0, "S": 28.0, "Te": 52.0}, "how_its_cells_were_made": "A learned potential (a NEP) cooled 6 melts of about 100 atoms (starting temperature 1200 K) at 0.7 K/ps, under 0.3 GPa, and another, PET-MAD, annealed them. VASP, in r²SCAN+rVV10 without spin, then relaxed each glass's atoms and volume at 0 K. The melts were cooled under a load, which was chosen to bring six trial glasses near their measured densities. So fast a quench leaves more disorder than a real glass has, and the composition may really crystallise or unmix.", "cell": "Number 5 of 6. One cell's values scatter about the glass's.", "atoms_in_the_cell": {"Ge": 20, "S": 28, "Te": 52}, "structure": {"method": "A learned potential's quench, last relaxed in r²SCAN+rVV10 by our DFT code.", "cubic_cell_side_angstrom": 14.775, "positions_angstrom": {"Ge": [[7.89, 14.52, 7.07], [4.97, 1.62, 7.39], [11.73, 4.38, 11.75], [0.6, 13.03, 3.53], [14.13, 3.78, 9.3], [2.3, 0.8, 13.16], [2.61, 0.61, 5.1], [0.6, 3.04, 3.67], [4.54, 8.41, 5.57], [12.93, 6.63, 7.68], [3.53, 12.09, 5.12], [4.84, 1.95, 10.99], [12.07, 12.87, 5.77], [3.12, 5.78, 3.76], [6.24, 5.96, 1.79], [14.44, 0.71, 1.07], [0.89, 4.96, 6.46], [3.67, 10.38, 8.27], [4.69, 5.55, 12.72], [7.83, 2.24, 5.63]], "S": [[1.28, 14.01, 1.65], [2.04, 11.29, 3.65], [5.31, 3.02, 9.09], [13.68, 1.82, 2.88], [2.6, 1.8, 11.15], [8.99, 12.8, 7.81], [5.72, 14.32, 7.65], [13.96, 4.46, 11.43], [3.05, 5.16, 5.91], [2.78, 1.43, 7.18], [8.77, 4.0, 4.64], [0.71, 14.29, 5.37], [11.81, 0.28, 5.8], [14.7, 3.05, 5.79], [5.66, 2.76, 5.61], [12.38, 4.49, 8.13], [12.73, 14.39, 0.29], [2.68, 12.1, 7.19], [4.26, 14.07, 4.4], [3.48, 7.99, 3.63], [3.07, 8.46, 7.25], [2.62, 2.12, 3.46], [2.6, 4.97, 13.22], [8.53, 1.82, 7.72], [8.09, 0.14, 4.86], [1.2, 4.91, 8.68], [14.29, 6.6, 5.84], [4.82, 4.61, 2.81]], "Te": [[5.69, 10.71, 5.11], [6.06, 3.27, 12.91], [14.35, 10.05, 6.17], [12.81, 6.04, 0.62], [13.19, 10.57, 0.15], [6.58, 6.81, 5.78], [10.66, 6.69, 2.26], [12.92, 10.13, 10.38], [7.65, 14.75, 13.07], [0.91, 5.34, 2.49], [1.18, 6.93, 13.04], [10.57, 7.5, 7.03], [7.5, 7.71, 3.35], [9.81, 11.22, 1.96], [5.41, 7.36, 14.48], [10.95, 3.2, 4.09], [5.76, 14.24, 11.12], [4.45, 0.47, 14.73], [4.82, 6.79, 10.42], [10.06, 11.19, 5.98], [1.63, 13.11, 10.15], [8.56, 6.73, 13.02], [6.27, 10.3, 8.68], [5.91, 9.25, 11.19], [10.57, 6.78, 11.05], [0.85, 13.43, 12.73], [7.95, 4.36, 0.65], [14.26, 1.2, 9.13], [11.56, 13.4, 11.4], [0.72, 2.48, 14.35], [10.3, 2.48, 10.77], [12.87, 12.53, 3.28], [13.57, 12.1, 7.78], [10.15, 1.36, 2.01], [6.22, 11.3, 14.28], [9.07, 10.4, 12.68], [9.03, 5.83, 9.02], [10.4, 12.32, 14.05], [11.8, 1.05, 12.89], [12.92, 8.71, 12.88], [14.36, 8.67, 1.85], [2.38, 10.46, 10.51], [7.3, 12.29, 1.85], [9.46, 8.48, 0.39], [11.34, 3.87, 14.27], [8.79, 13.9, 10.65], [3.97, 12.6, 0.5], [14.37, 7.96, 9.47], [7.52, 1.91, 1.97], [2.0, 8.36, 0.49], [11.99, 9.18, 4.93], [11.68, 1.01, 8.16]]}}, "density": {"method": "The volume that VASP's r²SCAN+rVV10 gave after the learned potential's quench.", "known_error": "It was about 4% under the measured density in 32 chalcogenide glasses and films.", "g_per_cm3": 4.63}, "thermal_conductivity": {"method": "Calculated by the harmonic theory of Allen and Feldman, in r²SCAN+rVV10 without spin, by our plane-wave PAW DFT code. That relaxed the cell's atoms again at its volume, to 0.003 eV/Å, and found its force constants by perturbation theory, at 300 eV and Γ. They were interpolated to 4×4×4 wavevectors. The long-ranged forces of the Born charges are left out in this cell, where the filled and empty levels at that k-point, which may be a defect's, lie within 0.5 eV, and the levels there are smeared by 0.05 eV. A mode's diffusivity sums its couplings to the others by the heat flux, and we gave that sum's delta function a Gaussian's standard deviation of 0.38 meV, which is four spacings of the lower half of the modes. The modes have Bose–Einstein statistics, and the structure is frozen at every temperature. Anharmonicity, the long free paths of sound waves, any electrons' heat and a film's interfaces are left out.", "known_error": "It usually reads low, and it failed its check on changes. For about 35 chalcogenide glasses and films at room temperature, it gave a median of about 0.75 of the measured value, and 0.6 to 1.15 for eight in ten. Most bulk selenides read about 0.7, as did Ge₂Sb₂Te₅, the best-measured film, while one laboratory's films and two Te-rich glasses mostly read high. It followed the changes among bulk Ge–Ga–Se glasses, but among like tellurides it did worse than assuming none. Other temperatures are unchecked, and many such glasses soften or crystallise below 600 K.", "at_300_k_w_per_m_k": 0.13, "along_x_y_and_z_at_300_k_w_per_m_k": [0.125, 0.136, 0.13], "by_temperature_w_per_m_k": {"100 K": 0.119, "150 K": 0.125, "200 K": 0.128, "250 K": 0.13, "300 K": 0.13, "400 K": 0.131, "500 K": 0.132, "600 K": 0.132}}, "run_times": ["r²SCAN+rVV10 relaxation, perturbation theory and Allen–Feldman sums in our DFT code (100 atoms): 806 s on 16 vCPUs (AMD EPYC)."]}